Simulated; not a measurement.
{"formula": "SrFeAuP", "space_group": "P4/nmm", "property": "Bader charges", "method": {"name": "r²SCAN, with Bader's analysis of the density", "program": "our DFT code", "known_error": "In our tests on over 100 crystals, our DFT code's and VASP's mean charges of an element differed by 0.01 e in the median, and by about 0.3 e at most, in perchlorates, where our DFT code's match a calculation with all the electrons."}, "notes": ["A Bader charge is not an oxidation state: in a salt it's usually smaller, and in an alloy it also counts how the atoms share the space.", "Our own script averages the atoms' charges, and gives any maximum of the density on a bond between two like atoms of a non-metal or metalloid to those atoms.", "Electrons between the atoms, as in an electride, count as an atom's unless the density has a maximum there.", "The values leave out spin–orbit coupling.", "The remaining notes are on the crystal's structure and ground state.", "r²SCAN puts the magnetic metals Cr, Fe and Co too low in energy beside many of their compounds, so one that has been made can seem unstable, most of all where that element is among its competing phases.", "In square sheets of Fe in tetrahedra, r²SCAN gives moments that are too large, and often a gap. Real crystals with such sheets are mostly metals, with smaller moments or, as in FeSe and LiFeAs, no magnetic order.", "r²SCAN can give a metal moments that are too large, or that the real one lacks, and can choose the wrong order."], "caution": "The crystal's structure or ground state is in some doubt; see the notes after the results.", "values": {"mean_charges_e": {"Sr": 1.41, "Fe": 0.48, "Au": -0.56, "P": -1.33}, "mean_basin_volumes_Å3": {"Sr": 18.8, "Fe": 12.1, "Au": 26.4, "P": 24.8}}, "structure": {"origin_choice": 2, "cell": {"a": 3.883, "c": 10.886}, "sites": [["Sr", "2c", 0.25, 0.25, 0.2604], ["Fe", "2a", 0.75, 0.25, 0], ["Au", "2b", 0.75, 0.25, 0.5], ["P", "2c", 0.25, 0.25, 0.8837]], "relaxed_in": "r²SCAN", "starting_structure": "a calculated one from the Alexandria database"}, "ground_state": {"method": "r²SCAN", "program": "our DFT code", "energy_above_hull_meV_per_atom": 57, "magnetic_order": "antiferromagnetic"}, "notes_on_the_results": {"notes": ["The remaining notes are on the crystal's structure and ground state.", "In its magnetic order, a distortion strains the crystal by up to 0.8%, which is averaged out in the structure that is given."]}, "run_times": {"this_property": ["Our DFT code, r²SCAN single point with Bader charges (16 atoms, 294 k-points, spin-polarised): 96 s on 16 vCPUs (AMD EPYC)."]}}